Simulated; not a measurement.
{"series": "A free film of polar orthorhombic (Pca2₁) HfO2 with (011) faces, 4 layers of cations thick, at its crystal's own lattice", "what_changes": "what cancels the polarisation's bound charge", "about": "These values are gathered from the members' own records, and the series may have further members that aren't given here. A pair of members is compared in the methods that have both. The methods disagree on it if two put it in opposite orders, each by more than any stated margin, and it's otherwise too close to tell if one is within that margin. Signs are counted likewise. A percentage is null where the mean size is within the margin. Agreement between methods doesn't show that they're right.", "quantities": [{"quantity": "the film's gap, in eV", "methods_and_checks": [{"for": ["nothing"], "about": "Single points, in VASP unless another code is named, on r²SCAN+rVV10 structures that the learned potential PET-MAD searched, at 0 K with static nuclei. One-shot HSE06 is HSE06's energy and levels on r²SCAN+rVV10's orbitals, without self-consistency. The crystals' ionisation energies in HSE06, one-shot or self-consistent, against 9 from photoemission on oxides and GaN: 7% off on average (our mark is 10%), and 3 are too large in size; the changes between them are 71% off (mark 50%), and 24 of 27 go the right way. This missed our marks. A search with twice the effort, from another seed, found a lower form, by over 0.02 J/m², in 0 of 40 bare films that keep their phase. The largest gain was 0.00 J/m², or 0% of their mean surface energy. The records give the forms so found, but a film with no such start may have missed as much. One-shot gaps are wider than self-consistent ones by 10% in TiO2, 32% in CeO2, and within 5% of them in our other compounds that had both."}, {"for": ["1 × (F⁻ added on the polarisation's positive face and O replaced by F on its negative one)"], "about": "Single points, in VASP unless another code is named, on r²SCAN+rVV10 structures that the learned potential PET-MAD searched, at 0 K with static nuclei. One-shot HSE06 is HSE06's energy and levels on r²SCAN+rVV10's orbitals, without self-consistency. The crystals' ionisation energies in HSE06, one-shot or self-consistent, against 9 from photoemission on oxides and GaN: 7% off on average (our mark is 10%), and 3 are too large in size; the changes between them are 71% off (mark 50%), and 24 of 27 go the right way. This missed our marks. A search with twice the effort, from another seed, found a lower form, by over 0.02 J/m², in 3 of 34 films with an ending or moved ions that keep their phase. The largest gain was 0.09 J/m², or 8% of their mean surface energy. The records give the forms so found, but a film with no such start may have missed as much. One-shot gaps are wider than self-consistent ones by 10% in TiO2, 32% in CeO2, and within 5% of them in our other compounds that had both."}, {"for": ["1 × (OH⁻ added on the polarisation's positive face and H⁺ added on its negative one)"], "about": "Single points, in VASP unless another code is named, on r²SCAN+rVV10 structures that the learned potential PET-MAD searched, at 0 K with static nuclei. One-shot HSE06 is HSE06's energy and levels on r²SCAN+rVV10's orbitals, without self-consistency. The crystals' ionisation energies in HSE06, one-shot or self-consistent, against 9 from photoemission on oxides and GaN: 7% off on average (our mark is 10%), and 3 are too large in size; the changes between them are 71% off (mark 50%), and 24 of 27 go the right way. This missed our marks. A search with twice the effort, from another seed, found a lower form, by over 0.02 J/m², in 3 of 34 films with an ending or moved ions that keep their phase. The largest gain was 0.09 J/m², or 8% of their mean surface energy. The records give the forms so found, but a film with no such start may have missed as much. With hydrogen on the faces, the levels depend on which of several nearly tied arrangements is lowest. In 33 of our first 94 watered films with several forms, those within 0.1 eV of each other differed by over 0.5 eV in the vacuum's step, and by up to 1.9 eV, or 30% of an ionisation energy. One-shot gaps are wider than self-consistent ones by 10% in TiO2, 32% in CeO2, and within 5% of them in our other compounds that had both."}], "members": [{"member": "nothing", "note": "A film that we count as having left this phase is 0.54 J/m² lower in r²SCAN+rVV10. Its faces have over 11 μC/cm² of uncancelled charge. Any faces with which it leaves its phase are passed over, so its faces needn't be those that it has at other thicknesses.", "r²SCAN+rVV10": 4.03, "one-shot HSE06": 5.01, "HSE06": 4.85}, {"member": "1 × (F⁻ added on the polarisation's positive face and O replaced by F on its negative one)", "note": "The bare film that its change counts from is only metastable, 0.54 J/m² over one that has left the phase, in r²SCAN+rVV10.", "r²SCAN+rVV10": 4.52, "one-shot HSE06": 5.74, "HSE06": 5.55}, {"member": "1 × (OH⁻ added on the polarisation's positive face and H⁺ added on its negative one)", "note": "The bare film that its change counts from is only metastable, 0.54 J/m² over one that has left the phase, in r²SCAN+rVV10.", "r²SCAN+rVV10": 4.35, "one-shot HSE06": 5.37, "HSE06": 5.22}], "agreement": {"margin": 0.05, "all methods": {"on_each_member's_sign": {"agree": 3, "disagree": 0}, "on_each_pair's_order": {"agree": 3, "disagree": 0}}, "one-shot HSE06 against r²SCAN+rVV10": {"on_each_member's_sign": {"agree": 3, "disagree": 0}, "on_each_pair's_order": {"agree": 3, "disagree": 0}, "mean_difference": 1.07, "mean_absolute_difference_as_percent_of_the_mean_size": 25.0, "mean_absolute_difference_in_changes_between_members_as_percent_of_their_mean_size": 49.0}, "HSE06 against r²SCAN+rVV10": {"on_each_member's_sign": {"agree": 3, "disagree": 0}, "on_each_pair's_order": {"agree": 3, "disagree": 0}, "mean_difference": 0.907, "mean_absolute_difference_as_percent_of_the_mean_size": 21.1, "mean_absolute_difference_in_changes_between_members_as_percent_of_their_mean_size": 42.9}}}, {"quantity": "the crystal's ionisation energy through the film's faces, as their mean, in eV", "methods_and_checks": [{"for": ["nothing"], "about": "Single points, in VASP unless another code is named, on r²SCAN+rVV10 structures that the learned potential PET-MAD searched, at 0 K with static nuclei. One-shot HSE06 is HSE06's energy and levels on r²SCAN+rVV10's orbitals, without self-consistency. The crystals' ionisation energies in HSE06, one-shot or self-consistent, against 9 from photoemission on oxides and GaN: 7% off on average (our mark is 10%), and 3 are too large in size; the changes between them are 71% off (mark 50%), and 24 of 27 go the right way. This missed our marks. A search with twice the effort, from another seed, found a lower form, by over 0.02 J/m², in 0 of 40 bare films that keep their phase. The largest gain was 0.00 J/m², or 0% of their mean surface energy. The records give the forms so found, but a film with no such start may have missed as much. One-shot gaps are wider than self-consistent ones by 10% in TiO2, 32% in CeO2, and within 5% of them in our other compounds that had both."}, {"for": ["1 × (F⁻ added on the polarisation's positive face and O replaced by F on its negative one)"], "about": "Single points, in VASP unless another code is named, on r²SCAN+rVV10 structures that the learned potential PET-MAD searched, at 0 K with static nuclei. One-shot HSE06 is HSE06's energy and levels on r²SCAN+rVV10's orbitals, without self-consistency. The crystals' ionisation energies in HSE06, one-shot or self-consistent, against 9 from photoemission on oxides and GaN: 7% off on average (our mark is 10%), and 3 are too large in size; the changes between them are 71% off (mark 50%), and 24 of 27 go the right way. This missed our marks. A search with twice the effort, from another seed, found a lower form, by over 0.02 J/m², in 3 of 34 films with an ending or moved ions that keep their phase. The largest gain was 0.09 J/m², or 8% of their mean surface energy. The records give the forms so found, but a film with no such start may have missed as much. One-shot gaps are wider than self-consistent ones by 10% in TiO2, 32% in CeO2, and within 5% of them in our other compounds that had both."}, {"for": ["1 × (OH⁻ added on the polarisation's positive face and H⁺ added on its negative one)"], "about": "Single points, in VASP unless another code is named, on r²SCAN+rVV10 structures that the learned potential PET-MAD searched, at 0 K with static nuclei. One-shot HSE06 is HSE06's energy and levels on r²SCAN+rVV10's orbitals, without self-consistency. The crystals' ionisation energies in HSE06, one-shot or self-consistent, against 9 from photoemission on oxides and GaN: 7% off on average (our mark is 10%), and 3 are too large in size; the changes between them are 71% off (mark 50%), and 24 of 27 go the right way. This missed our marks. A search with twice the effort, from another seed, found a lower form, by over 0.02 J/m², in 3 of 34 films with an ending or moved ions that keep their phase. The largest gain was 0.09 J/m², or 8% of their mean surface energy. The records give the forms so found, but a film with no such start may have missed as much. With hydrogen on the faces, the levels depend on which of several nearly tied arrangements is lowest. In 33 of our first 94 watered films with several forms, those within 0.1 eV of each other differed by over 0.5 eV in the vacuum's step, and by up to 1.9 eV, or 30% of an ionisation energy. One-shot gaps are wider than self-consistent ones by 10% in TiO2, 32% in CeO2, and within 5% of them in our other compounds that had both."}], "members": [{"member": "nothing", "note": "A film that we count as having left this phase is 0.54 J/m² lower in r²SCAN+rVV10. Its faces have over 11 μC/cm² of uncancelled charge. Any faces with which it leaves its phase are passed over, so its faces needn't be those that it has at other thicknesses."}, {"member": "1 × (F⁻ added on the polarisation's positive face and O replaced by F on its negative one)", "note": "The bare film that its change counts from is only metastable, 0.54 J/m² over one that has left the phase, in r²SCAN+rVV10.", "r²SCAN+rVV10": 7.69, "one-shot HSE06": 8.45, "HSE06": 8.46}, {"member": "1 × (OH⁻ added on the polarisation's positive face and H⁺ added on its negative one)", "note": "The bare film that its change counts from is only metastable, 0.54 J/m² over one that has left the phase, in r²SCAN+rVV10.", "r²SCAN+rVV10": 6.78, "one-shot HSE06": 7.53, "HSE06": 7.53}], "agreement": {"margin": 0.05, "all methods": {"on_each_member's_sign": {"agree": 2, "disagree": 0}, "on_each_pair's_order": {"agree": 1, "disagree": 0}}, "one-shot HSE06 against r²SCAN+rVV10": {"on_each_member's_sign": {"agree": 2, "disagree": 0}, "on_each_pair's_order": {"agree": 1, "disagree": 0}, "mean_difference": 0.755, "mean_absolute_difference_as_percent_of_the_mean_size": 10.4, "mean_absolute_difference_in_changes_between_members_as_percent_of_their_mean_size": 1.1}, "HSE06 against r²SCAN+rVV10": {"on_each_member's_sign": {"agree": 2, "disagree": 0}, "on_each_pair's_order": {"agree": 1, "disagree": 0}, "mean_difference": 0.76, "mean_absolute_difference_as_percent_of_the_mean_size": 10.5, "mean_absolute_difference_in_changes_between_members_as_percent_of_their_mean_size": 2.2}}}, {"quantity": "the mean surface stress, in N/m", "methods_and_checks": [{"for": ["nothing"], "about": "Single points, in VASP unless another code is named, on r²SCAN+rVV10 structures that the learned potential PET-MAD searched, at 0 K with static nuclei. One-shot HSE06 is HSE06's energy and levels on r²SCAN+rVV10's orbitals, without self-consistency. It hasn't been checked against measurements. A search with twice the effort, from another seed, found a lower form, by over 0.02 J/m², in 0 of 40 bare films that keep their phase. The largest gain was 0.00 J/m², or 0% of their mean surface energy. The records give the forms so found, but a film with no such start may have missed as much."}, {"for": ["1 × (F⁻ added on the polarisation's positive face and O replaced by F on its negative one)", "1 × (OH⁻ added on the polarisation's positive face and H⁺ added on its negative one)"], "about": "Single points, in VASP unless another code is named, on r²SCAN+rVV10 structures that the learned potential PET-MAD searched, at 0 K with static nuclei. One-shot HSE06 is HSE06's energy and levels on r²SCAN+rVV10's orbitals, without self-consistency. It hasn't been checked against measurements. A search with twice the effort, from another seed, found a lower form, by over 0.02 J/m², in 3 of 34 films with an ending or moved ions that keep their phase. The largest gain was 0.09 J/m², or 8% of their mean surface energy. The records give the forms so found, but a film with no such start may have missed as much."}], "members": [{"member": "nothing", "note": "A film that we count as having left this phase is 0.54 J/m² lower in r²SCAN+rVV10. Its faces have over 11 μC/cm² of uncancelled charge. Any faces with which it leaves its phase are passed over, so its faces needn't be those that it has at other thicknesses."}, {"member": "1 × (F⁻ added on the polarisation's positive face and O replaced by F on its negative one)", "note": "The bare film that its change counts from is only metastable, 0.54 J/m² over one that has left the phase, in r²SCAN+rVV10.", "r²SCAN+rVV10": 1.47}, {"member": "1 × (OH⁻ added on the polarisation's positive face and H⁺ added on its negative one)", "note": "The bare film that its change counts from is only metastable, 0.54 J/m² over one that has left the phase, in r²SCAN+rVV10.", "r²SCAN+rVV10": 1.42}]}, {"quantity": "the vacuum's level beside the polarisation's negative face, over that beside its positive one, in eV", "methods_and_checks": [{"for": ["nothing"], "about": "Single points, in VASP unless another code is named, on r²SCAN+rVV10 structures that the learned potential PET-MAD searched, at 0 K with static nuclei. One-shot HSE06 is HSE06's energy and levels on r²SCAN+rVV10's orbitals, without self-consistency. It hasn't been checked against measurements. A search with twice the effort, from another seed, found a lower form, by over 0.02 J/m², in 0 of 40 bare films that keep their phase. The largest gain was 0.00 J/m², or 0% of their mean surface energy. The records give the forms so found, but a film with no such start may have missed as much."}, {"for": ["1 × (F⁻ added on the polarisation's positive face and O replaced by F on its negative one)"], "about": "Single points, in VASP unless another code is named, on r²SCAN+rVV10 structures that the learned potential PET-MAD searched, at 0 K with static nuclei. One-shot HSE06 is HSE06's energy and levels on r²SCAN+rVV10's orbitals, without self-consistency. It hasn't been checked against measurements. A search with twice the effort, from another seed, found a lower form, by over 0.02 J/m², in 3 of 34 films with an ending or moved ions that keep their phase. The largest gain was 0.09 J/m², or 8% of their mean surface energy. The records give the forms so found, but a film with no such start may have missed as much."}, {"for": ["1 × (OH⁻ added on the polarisation's positive face and H⁺ added on its negative one)"], "about": "Single points, in VASP unless another code is named, on r²SCAN+rVV10 structures that the learned potential PET-MAD searched, at 0 K with static nuclei. One-shot HSE06 is HSE06's energy and levels on r²SCAN+rVV10's orbitals, without self-consistency. It hasn't been checked against measurements. A search with twice the effort, from another seed, found a lower form, by over 0.02 J/m², in 3 of 34 films with an ending or moved ions that keep their phase. The largest gain was 0.09 J/m², or 8% of their mean surface energy. The records give the forms so found, but a film with no such start may have missed as much. With hydrogen on the faces, the levels depend on which of several nearly tied arrangements is lowest. In 33 of our first 94 watered films with several forms, those within 0.1 eV of each other differed by over 0.5 eV in the vacuum's step, and by up to 1.9 eV, or 30% of an ionisation energy."}], "members": [{"member": "nothing", "note": "A film that we count as having left this phase is 0.54 J/m² lower in r²SCAN+rVV10. Its faces have over 11 μC/cm² of uncancelled charge. Any faces with which it leaves its phase are passed over, so its faces needn't be those that it has at other thicknesses.", "r²SCAN+rVV10": 0.68, "r²SCAN": 0.68, "PBEsol": 0.62, "LDA": 0.61}, {"member": "1 × (F⁻ added on the polarisation's positive face and O replaced by F on its negative one)", "note": "The bare film that its change counts from is only metastable, 0.54 J/m² over one that has left the phase, in r²SCAN+rVV10.", "r²SCAN+rVV10": -1.89, "r²SCAN": -1.9, "PBEsol": -1.77, "LDA": -1.74}, {"member": "1 × (OH⁻ added on the polarisation's positive face and H⁺ added on its negative one)", "note": "The bare film that its change counts from is only metastable, 0.54 J/m² over one that has left the phase, in r²SCAN+rVV10.", "r²SCAN+rVV10": -1.16, "r²SCAN": -1.18, "PBEsol": -1.04, "LDA": -0.99}], "agreement": {"margin": 0.05, "all methods": {"on_each_member's_sign": {"agree": 3, "disagree": 0}, "on_each_pair's_order": {"agree": 3, "disagree": 0}}, "r²SCAN against r²SCAN+rVV10": {"on_each_member's_sign": {"agree": 3, "disagree": 0}, "on_each_pair's_order": {"agree": 3, "disagree": 0}, "mean_difference": -0.01, "mean_absolute_difference_as_percent_of_the_mean_size": 0.8, "mean_absolute_difference_in_changes_between_members_as_percent_of_their_mean_size": 0.8}, "PBEsol against r²SCAN+rVV10": {"on_each_member's_sign": {"agree": 3, "disagree": 0}, "on_each_pair's_order": {"agree": 3, "disagree": 0}, "mean_difference": 0.06, "mean_absolute_difference_as_percent_of_the_mean_size": 8.0, "mean_absolute_difference_in_changes_between_members_as_percent_of_their_mean_size": 7.0}, "LDA against r²SCAN+rVV10": {"on_each_member's_sign": {"agree": 3, "disagree": 0}, "on_each_pair's_order": {"agree": 3, "disagree": 0}, "mean_difference": 0.0833, "mean_absolute_difference_as_percent_of_the_mean_size": 10.5, "mean_absolute_difference_in_changes_between_members_as_percent_of_their_mean_size": 9.3}}}, {"quantity": "the polar shift in the film's middle, as a percentage of the crystal's", "methods_and_checks": [{"for": ["nothing"], "about": "Single points, in VASP unless another code is named, on r²SCAN+rVV10 structures that the learned potential PET-MAD searched, at 0 K with static nuclei. One-shot HSE06 is HSE06's energy and levels on r²SCAN+rVV10's orbitals, without self-consistency. It hasn't been checked against measurements. A search with twice the effort, from another seed, found a lower form, by over 0.02 J/m², in 0 of 40 bare films that keep their phase. The largest gain was 0.00 J/m², or 0% of their mean surface energy. The records give the forms so found, but a film with no such start may have missed as much."}, {"for": ["1 × (F⁻ added on the polarisation's positive face and O replaced by F on its negative one)"], "about": "Single points, in VASP unless another code is named, on r²SCAN+rVV10 structures that the learned potential PET-MAD searched, at 0 K with static nuclei. One-shot HSE06 is HSE06's energy and levels on r²SCAN+rVV10's orbitals, without self-consistency. It hasn't been checked against measurements. A search with twice the effort, from another seed, found a lower form, by over 0.02 J/m², in 3 of 34 films with an ending or moved ions that keep their phase. The largest gain was 0.09 J/m², or 8% of their mean surface energy. The records give the forms so found, but a film with no such start may have missed as much."}, {"for": ["1 × (OH⁻ added on the polarisation's positive face and H⁺ added on its negative one)"], "about": "Single points, in VASP unless another code is named, on r²SCAN+rVV10 structures that the learned potential PET-MAD searched, at 0 K with static nuclei. One-shot HSE06 is HSE06's energy and levels on r²SCAN+rVV10's orbitals, without self-consistency. It hasn't been checked against measurements. A search with twice the effort, from another seed, found a lower form, by over 0.02 J/m², in 3 of 34 films with an ending or moved ions that keep their phase. The largest gain was 0.09 J/m², or 8% of their mean surface energy. The records give the forms so found, but a film with no such start may have missed as much. With hydrogen on the faces, the levels depend on which of several nearly tied arrangements is lowest. In 33 of our first 94 watered films with several forms, those within 0.1 eV of each other differed by over 0.5 eV in the vacuum's step, and by up to 1.9 eV, or 30% of an ionisation energy."}], "members": [{"member": "nothing", "note": "A film that we count as having left this phase is 0.54 J/m² lower in r²SCAN+rVV10. Its faces have over 11 μC/cm² of uncancelled charge. Any faces with which it leaves its phase are passed over, so its faces needn't be those that it has at other thicknesses.", "r²SCAN+rVV10": 51.0}, {"member": "1 × (F⁻ added on the polarisation's positive face and O replaced by F on its negative one)", "note": "The bare film that its change counts from is only metastable, 0.54 J/m² over one that has left the phase, in r²SCAN+rVV10.", "r²SCAN+rVV10": 111.0}, {"member": "1 × (OH⁻ added on the polarisation's positive face and H⁺ added on its negative one)", "note": "The bare film that its change counts from is only metastable, 0.54 J/m² over one that has left the phase, in r²SCAN+rVV10.", "r²SCAN+rVV10": 115.0}]}]}